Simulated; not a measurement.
{"formula": "Y2Ru3Al", "space_group": "P6_3/mmc", "property": "Bader charges", "method": {"name": "r²SCAN, with Bader's analysis of the density", "program": "our DFT code", "known_error": "In our tests on over 100 crystals, our DFT code's and VASP's mean charges of an element differed by 0.01 e in the median, and by about 0.3 e at most, in perchlorates, where our DFT code's match a calculation with all the electrons."}, "notes": ["A Bader charge is not an oxidation state: in a salt it's usually smaller, and in an alloy it also counts how the atoms share the space.", "Our own script averages the atoms' charges, and gives any maximum of the density on a bond between two like atoms of a non-metal or metalloid to those atoms.", "Electrons between the atoms, as in an electride, count as an atom's unless the density has a maximum there.", "The remaining notes are on the crystal's structure and ground state.", "r²SCAN can give a metal moments that are too large, or that the real one lacks, and can choose the wrong order."], "caution": "The crystal's structure or ground state is in some doubt; see the notes after the results.", "structure": {"cell": {"a": 5.427, "c": 8.484}, "sites": [["Y", "4f", "1/3", "2/3", 0.0663], ["Ru", "6h", 0.8294, 0.6588, 0.25], ["Al", "2a", 0, 0, 0]], "relaxed_in": "r²SCAN", "starting_structure": "a calculated one from the Open Quantum Materials Database"}, "values": {"mean_charges_e": {"Y": 1.55, "Ru": -1.41, "Al": 1.15}, "mean_basin_volumes_Å3": {"Y": 14.8, "Ru": 22.8, "Al": 10.3}}, "ground_state": {"method": "r²SCAN", "program": "our DFT code", "energy_above_hull_meV_per_atom": 0, "magnetic_order": "ferromagnetic"}, "notes_on_the_results": {"notes": ["The remaining notes are on the crystal's structure and ground state.", "The ground state leaves out spin–orbit coupling, which is strong on Ru, and can change or remove the moments, and with them the order and any gap."]}, "run_times": {"this_property": ["Our DFT code, r²SCAN single point with Bader charges (12 atoms, 486 k-points, spin-polarised): 20 s on 16 vCPUs (AMD EPYC)."]}}